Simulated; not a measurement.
{"formula": "TiO2", "space_group": "P4_2/mnm", "property": "a dopant's or impurity's charge states, levels and formation energy", "of": {"defect": "Pb on Ti's site"}, "series": ["Guests on Ti's site in TiO2 (P4_2/mnm)", "Pb on Ti's site in different crystals"], "results": {"r²SCAN": {"method": {"name": "r²SCAN supercell at one k-point, searched from several starting structures in PBEsol, corrected for its size, and set against HSE06's band edges, with the energies of the states that are stable or nearly so from a larger supercell of 192 atoms", "program": "VASP 6.6.1 for the supercells and the alignment of the band edges, and our DFT code for the host's permittivities, gap in HSE06 and competing phases, with our own scripts for the search, the relaxations and the size correction", "known_error": "As it's run here, against 16 measured levels of s and p elements on a site (12 in Si or Ge), this method was 0.09 eV off on average, or 7% of the gap (34% at worst), where guessing mid-gap is 31% off. That passed our mark. It gave no value for 2 more. The tests of the method as it's run here weren't blind: the calculation, and our rules for which values count, were refined after results on those cases had been seen, though nothing was fitted to them. Formation energies were checked only for 8 interstitial 3d metals in Si, and were 0.43 eV (16%) from measured ones on average, and mostly too low.", "formation_energies": "They are VASP's, all lowered by 0.07 eV, which is our DFT code's difference from it on single points at a charge of 0, each with its own elements. That is because VASP's PAW files here are lighter. At a charge of +2 the shifted energy still lies about 0.14 eV above our DFT code's."}, "values": {"host_band_gap_in_HSE06_eV": 3.38, "stable_charges": [0, -2], "further_charges_may_be_stable": true, "transition_levels": [{"charges": "0/-2", "above_valence_band_eV": 2.59, "below_conduction_band_eV": 0.79}], "formation_energy_with_fermi_level_at_valence_band_top_eV": {"0": 1.77, "-1": 4.51, "-2": 6.95}, "formation_energy_with_fermi_level_in_mid_gap_eV": 1.77, "growth_for_these_energies": {"favours_the_defect": "most", "chemical_potentials_from_elements_at_0_K_eV": {"Pb": -1.73, "Ti": -7.76}, "in_equilibrium_with": ["O₂ gas at 1000 K and 1 bar", "solid PbTi₃O₇ from the Materials Project"]}, "capture_of_a_carrier": {"charge_before": -2, "captures": "hole", "zero_phonon_line_eV": 2.44, "relaxation_energy_eV": 0.69, "mean_phonon_energy_meV": 67, "huang_rhys_factor": 10.3, "emission_peak_if_radiative_eV": 1.75, "emission_width_at_300_K_eV": 0.55}}, "bader_charges": {"method": "Bader's partition of r²SCAN's density in our DFT code, on VASP's structures and spins, in units of e. They are usually much smaller than formal charges.", "by_the_cell's_charge": {"+2": {"guest": 2.27, "atom_that_it_replaces": 2.38, "nearest_neighbours": [{"element": "O", "count": 6, "mean_charge": -1.06, "in_the_perfect_crystal": -1.19}]}, "0": {"guest": 2.28, "atom_that_it_replaces": 2.38, "nearest_neighbours": [{"element": "O", "count": 6, "mean_charge": -1.17, "in_the_perfect_crystal": -1.19}]}, "−2": {"guest": 1.57, "atom_that_it_replaces": 2.38, "nearest_neighbours": [{"element": "O", "count": 6, "mean_charge": -1.15, "in_the_perfect_crystal": -1.19}]}}}, "second_code": {"method": "Our DFT code repeated the stable states in r²SCAN as single points on VASP's structures and spins, with its own PAW files and its own energies of the elements. It then searched each for a lower electronic state, with the spin free and the atoms held. The structures, the band edges, any change in a larger supercell and any hydrogen-like estimate are taken from the first calculation, so those aren't checked.", "levels_above_valence_band": {"(0/−2)": {"VASP_eV": 2.59, "dft_eV": 2.57, "difference_as_percent_of_the_gap": -0.6}}, "formation_energy_from_the_elements_in_mid_gap": {"VASP_eV": 7.87, "dft_eV": 7.8, "difference_as_percent": -0.9}, "search_by_charge": {"+2": "It found no state more than 0.05 eV lower.", "0": "It found no state more than 0.05 eV lower.", "−2": "It found no state more than 0.05 eV lower."}}, "g0w0": {"method": "Our DFT code ran G₀W₀ from r²SCAN, without spin–orbit coupling, on the host's own cell, with a k-mesh of 5×3×3, and on the defect's closed shells, with the supercell's 78 sites and one k-point. A closed shell's quasiparticle gives the level with the atoms held, and our own code corrects that for the cell's size, taking its charge as a point. VASP's energy of the relaxation that follows is added where an electron leaves, and subtracted where one arrives. A level that takes several electrons at once is the mean of its steps. These levels weren't converged in the cell's size or checked against measurements, and a d or f level can depend strongly on the functional from which G₀W₀ starts.", "host's_gap_eV": 3.14, "levels": {"(0/−2)": {"r²SCAN's_level_as_percent_of_HSE06's_gap": 77, "G₀W₀'s_level_above_its_valence_band_eV": 2.49, "as_percent_of_its_gap": 79, "steps": [{"from_charge": 0, "to_charge": -1, "G₀W₀'s_level_with_the_atoms_held_eV": 3.18, "r²SCAN's_relaxation_energy_eV": 0.42, "change_in_a_larger_supercell_eV": 0.02}, {"from_charge": -2, "to_charge": -1, "G₀W₀'s_level_with_the_atoms_held_eV": 1.41, "r²SCAN's_relaxation_energy_eV": 0.69, "change_in_a_larger_supercell_eV": 0.1}]}}}}, "HSE06": {"method": {"name": "HSE06 supercell at one k-point, with the atoms relaxed from where r²SCAN left them after a search in PBEsol, and corrected for its size, with r²SCAN's changes of energy in a larger supercell of 192 atoms", "program": "Our DFT code, after the semilocal runs in VASP 6.6.1, with our own scripts for the search, the relaxations and the size correction", "known_error": "As it's run here, against 18 measured levels of s and p elements on a site (13 in Si or Ge), this method was 0.08 eV off on average, or 9% of the gap (36% at worst), and mostly too high, where guessing mid-gap is 32% off. That passed our mark. The tests of the method as it's run here weren't blind: the calculation, and our rules for which values count, were refined after results on those cases had been seen, though nothing was fitted to them."}, "values": {"host_band_gap_eV": 3.42, "stable_charges": [0, -2], "further_charges_may_be_stable": true, "transition_levels": [{"charges": "0/-2", "above_valence_band_eV": 2.7, "below_conduction_band_eV": 0.71}]}}, "DD-RSH-CAM": {"method": {"name": "DD-RSH-CAM supercell at one k-point, with the atoms relaxed from where r²SCAN left them after a search in PBEsol, and corrected for its size, with r²SCAN's changes of energy in a larger supercell of 192 atoms", "program": "Our DFT code, after the semilocal runs in VASP 6.6.1, with our own scripts for the search, the relaxations and the size correction", "known_error": "As it's run here, against 16 measured levels of s and p elements on a site (13 in Si or Ge), this method was 0.10 eV off on average, or 10% of the gap (42% at worst), and mostly too high, where guessing mid-gap is 31% off. That passed our mark. It gave no value for 2 more. The tests of the method as it's run here weren't blind: the calculation, and our rules for which values count, were refined after results on those cases had been seen, though nothing was fitted to them."}, "values": {"host_band_gap_eV": 4.12, "stable_charges": [0, -2], "further_charges_may_be_stable": true, "transition_levels": [{"charges": "0/-2", "above_valence_band_eV": 3.11, "below_conduction_band_eV": 1.0}]}}}, "formation_energy_from_the_elements_in_mid_gap": {"about": "The guest comes from its element at 0 K, and any atom that it replaces returns to its own, so no compound limits their chemical potentials. The Fermi level is in the middle of HSE06's gap, and each method has its own lowest charge there. The elements have r²SCAN's structures and magnetic orders in each method, but for weak moments and moves worth under 0.05 eV, and any change that r²SCAN found in a larger supercell is added in each. Unless it's noted otherwise, the r²SCAN and rev-vdW-DF2 values are VASP's, shifted by our DFT code's difference from it on single points in r²SCAN. The HSE06 value comes from the same code and supercells as its levels, with no dispersion forces. The rev-vdW-DF2 value comes from single points in VASP on r²SCAN's structures and spins, at each charge within 0.5 eV of the lowest in r²SCAN. HSE06's and rev-vdW-DF2's formation energies haven't been checked against measurements. HSE06's value rests on elemental Ti, and a hybrid is poorly suited to a metal with partly filled d bands.", "r²SCAN": {"program": "VASP, shifted towards our DFT code", "charge": 0, "energy_eV": 7.8}, "HSE06": {"program": "our DFT code", "charge": 0, "energy_eV": 7.91, "by_charge_with_fermi_level_at_valence_band_top_eV": {"0": 7.91, "−2": 13.32}}, "rev-vdW-DF2": {"program": "VASP, shifted towards our DFT code", "charge": 0, "energy_eV": 7.67}, "agreement": {"on_the_sign": "they agree", "spread_eV": 0.24, "spread_as_percent_of_the_mean_size": 3}}, "explaining_quantities": {"about": "These are for the first supercell, and the charges that came out stable, except those whose energy is only an estimate. Each functional relaxes from the last one's structure, and stops once it's predicted to gain under 8 meV more (16 in r²SCAN, after its first step), so distances may be a few hundredths of an Å off its own minimum, or still the last one's. One k-point can split bonds that should be equal, by as much as 6% for a soft centre in a narrow gap, and so a splitting of that size doesn't show a real distortion. A guest's move off its site may be false too. Orbitals are Kohn–Sham ones at the supercell's one k-point, which misses the band edges, and count from that functional's own valence-band top with no correction for the cell's charge, so they aren't transition levels. The nearest atoms needn't all be bonded.", "host_band_edges_on_r²SCAN's_structure_with_the_mean_potentials_aligned": {"r²SCAN": {"valence_band_top_eV": 0.0, "conduction_band_bottom_eV": 2.19}, "HSE06": {"valence_band_top_eV": -0.63, "conduction_band_bottom_eV": 2.75}}, "r²SCAN": {"moments_and_shares": "within VASP's atomic spheres", "nearest_atoms_of_the_replaced_atom_Å": {"O": [1.95, 1.95, 1.95, 1.95, 1.98, 1.98]}, "by_charge": {"+2": {"is_settled": false, "nearest_atoms_Å": {"O": [2.1, 2.1, 2.1, 2.1, 2.15, 2.26]}, "guest_off_its_site_Å": 0.1, "largest_move_of_a_host_atom_Å": 0.8, "the_cell's_moment_μB": 0, "highest_filled_orbital": {"eV": -0.2, "percent_on_the_guest": 0}, "lowest_empty_orbital": {"eV": 2.2, "percent_on_the_guest": 16}}, "0": {"nearest_atoms_Å": {"O": [2.1, 2.1, 2.12, 2.12, 2.12, 2.13]}, "guest_off_its_site_Å": 0.0, "largest_move_of_a_host_atom_Å": 0.18, "the_cell's_moment_μB": 0, "highest_filled_orbital": {"eV": -0.16, "percent_on_the_guest": 0}, "lowest_empty_orbital": {"eV": 2.28, "percent_on_the_guest": 13}}, "-2": {"nearest_atoms_Å": {"O": [2.22, 2.22, 2.3, 2.3, 2.31, 2.31]}, "guest_off_its_site_Å": 0.01, "largest_move_of_a_host_atom_Å": 0.38, "the_cell's_moment_μB": 0, "highest_filled_orbital": {"eV": 1.36, "percent_on_the_guest": 29}, "lowest_empty_orbital": {"eV": 2.41, "percent_on_the_guest": 0}}}}, "HSE06": {"moments_and_shares": "Hirshfeld's and Voronoi's, in our DFT code", "nearest_atoms_of_the_replaced_atom_Å": {"O": [1.94, 1.94, 1.94, 1.94, 1.99, 1.99]}, "by_charge": {"+2": {"is_settled": false, "nearest_atoms_Å": {"O": [2.08, 2.1, 2.1, 2.11, 2.14, 2.24]}, "guest_off_its_site_Å": 0.1, "largest_move_of_a_host_atom_Å": 0.84, "the_cell's_moment_μB": 0, "highest_filled_orbital": {"eV": -0.23, "percent_on_the_guest": 0}, "lowest_empty_orbital": {"eV": 3.41, "percent_on_the_guest": 14}}, "0": {"nearest_atoms_Å": {"O": [2.1, 2.1, 2.11, 2.11, 2.11, 2.12]}, "guest_off_its_site_Å": 0.0, "largest_move_of_a_host_atom_Å": 0.18, "the_cell's_moment_μB": 0, "highest_filled_orbital": {"eV": -0.18, "percent_on_the_guest": 0}, "lowest_empty_orbital": {"eV": 3.47}}, "-2": {"nearest_atoms_Å": {"O": [2.25, 2.25, 2.31, 2.31, 2.32, 2.32]}, "guest_off_its_site_Å": 0.0, "largest_move_of_a_host_atom_Å": 0.39, "the_cell's_moment_μB": 0, "highest_filled_orbital": {"eV": 1.66, "percent_on_the_guest": 29}, "lowest_empty_orbital": {"eV": 3.59, "percent_on_the_guest": 0}}}}, "DD-RSH-CAM": {"moments_and_shares": "Hirshfeld's and Voronoi's, in our DFT code", "nearest_atoms_of_the_replaced_atom_Å": {"O": [1.94, 1.94, 1.94, 1.94, 1.99, 1.99]}, "by_charge": {"+2": {"is_settled": false, "nearest_atoms_Å": {"O": [2.08, 2.09, 2.1, 2.12, 2.13, 2.23]}, "guest_off_its_site_Å": 0.11, "largest_move_of_a_host_atom_Å": 0.85, "the_cell's_moment_μB": 0, "highest_filled_orbital": {"eV": -0.24, "percent_on_the_guest": 0}, "lowest_empty_orbital": {"eV": 4.03, "percent_on_the_guest": 17}}, "0": {"nearest_atoms_Å": {"O": [2.11, 2.11, 2.11, 2.11, 2.11, 2.11]}, "guest_off_its_site_Å": 0.0, "largest_move_of_a_host_atom_Å": 0.18, "the_cell's_moment_μB": 0, "highest_filled_orbital": {"eV": -0.19, "percent_on_the_guest": 0}, "lowest_empty_orbital": {"eV": 4.11, "percent_on_the_guest": 14}}, "-2": {"nearest_atoms_Å": {"O": [2.27, 2.27, 2.33, 2.33, 2.33, 2.33]}, "guest_off_its_site_Å": 0.01, "largest_move_of_a_host_atom_Å": 0.41, "the_cell's_moment_μB": 0, "highest_filled_orbital": {"eV": 1.82, "percent_on_the_guest": 31}, "lowest_empty_orbital": {"eV": 4.27, "percent_on_the_guest": 0}}}}}, "structure": {"host": {"relaxed_in": "r²SCAN", "relaxed_by": "our DFT code", "cell": {"a": 4.596, "c": 2.953}, "sites": [["Ti", "2a", 0, 0, 0], ["O", "4f", 0.3046, 0.3046, 0]], "starting_structure": "a measured one from the Crystallography Open Database"}, "defect_in_r²SCAN": {"supercell_vectors_Å": [[9.193, 0.0, -2.953], [0.0, 4.596, -8.859], [4.596, 9.193, 0.0]], "the_16_nearest_atoms_from_the_guest_by_charge_Å": {"+2, not settled": [["O", -1.54, -1.42, -0.07], ["O", 0.92, -0.87, -1.68], ["O", 1.38, 1.59, 0.03], ["O", 0.99, -0.83, 1.66], ["O", -1.0, 1.02, -1.6], ["O", -1.27, 0.58, 1.77], ["O", -1.5, -0.69, 2.47], ["Ti", -0.06, 0.14, -3.07], ["Ti", 0.21, 0.13, 3.14], ["O", 1.31, -3.06, 0.0], ["O", 3.13, -1.31, -0.01], ["O", -1.39, 3.14, 0.11], ["Ti", 2.24, -2.24, -1.49], ["Ti", 2.31, -2.24, 1.48], ["O", -1.47, -1.3, -2.97], ["O", 1.36, 1.48, -2.94]], "0": [["O", 1.49, 1.48, 0.0], ["O", -1.49, -1.48, 0.0], ["O", 0.95, -0.96, 1.64], ["O", 0.96, -0.95, -1.64], ["O", -0.95, 0.96, -1.64], ["O", -0.96, 0.95, 1.64], ["Ti", 0.02, 0.01, 3.07], ["Ti", -0.01, -0.01, -3.07], ["O", 1.39, -3.16, 0.0], ["O", -1.39, 3.17, 0.0], ["O", 3.18, -1.38, 0.0], ["O", -3.18, 1.38, 0.0], ["O", -1.42, -1.4, 2.95], ["O", 1.42, 1.4, -2.95], ["O", 1.41, 1.41, 2.95], ["O", -1.41, -1.41, -2.95]], "-2": [["O", 1.59, 1.54, 0.01], ["O", -1.6, -1.54, 0.0], ["O", 1.01, -0.98, -1.82], ["O", -1.0, 1.01, -1.82], ["O", 1.0, -0.99, 1.83], ["O", -1.0, 1.0, 1.82], ["Ti", -0.01, 0.0, -3.04], ["Ti", 0.02, 0.02, 3.04], ["O", 1.37, -3.1, 0.01], ["O", -1.37, 3.12, 0.0], ["O", -3.14, 1.35, 0.01], ["O", 3.15, -1.34, 0.01], ["Ti", 2.31, -2.27, -1.47], ["O", 1.44, 1.41, -2.94], ["O", -1.42, -1.41, -2.95], ["O", -1.44, -1.4, 2.95]]}}}, "notes": {"on all the methods": ["Charges from +2 to −2 were calculated, in a supercell of 78 atoms whose images lie 9.7 Å apart. There, at one mean-value k-point, away from Γ, VASP relaxed 51 defect structures with PBEsol, and then, with r²SCAN, the best at each charge that the defect held. A relaxation stops, often at its first step in the second functional, once it is predicted to gain under 4 meV more in the first or 8 meV in the second (16 after its first step), and that gain is counted. One that runs out of steps may have up to 50 meV left. The size correction (after Kumagai and Oba) uses a static permittivity of over 200. Of the structures in PBEsol, 24 began from random distortions, at charges of +2, 0, −1 and −2, and eleven of these came to no usable end. Where PBEsol left other forms near the best there, the lowest few were relaxed in r²SCAN too. Last, three in PBEsol began from the best structure of a nearby charge. That stage, with its finds carried to nearby charges, lowered the first supercell's own state by 0.85 eV at +2 and 0.92 eV at +1.", "Spin–orbit coupling is left out, and could move a level in the 6p shell of Pb by half an eV or more, though hardly one in its 6s shell.", "An electron that might trap itself beside it wasn't sought.", "This Pb has no valence electron left to give once the defect's charge is 0, so at +2 the further holes are on the host's atoms.", "Only the nearest neighbours are listed, so longer bonds may be left out.", "Every value leaves out spin–orbit coupling, which in r²SCAN hardly changes the host's gap.", "The host was relaxed with its symmetry kept. On a coarser k-mesh that both codes took, VASP's gap with the supercell's PAW files differs from our DFT code's in HSE06 by −0.077 eV (−2.3%), and in DD-RSH-CAM by −0.083 eV (−2.1%). The conduction-band bottom is set by our DFT code's gap, so depths below it from VASP's cells would change by as much against VASP's own.", "DD-RSH-CAM's share of exact exchange comes from the electronic permittivity in r²SCAN, and wasn't made self-consistent. Fitted to the screening in the random-phase approximation on r²SCAN's bands, its inverse range is 1.44 Å⁻¹.", "The search can still miss a lower structure. In 91 settled defects of a random sample, twelve further random starting structures at each charge that they held lowered the least energy at some Fermi level by over 0.1 eV in 11, in r²SCAN's first supercell. The median of those falls was 0.4 eV (17% of the gap), and the largest 1.9 eV. Counting unstable charges too, 27 of 424 states fell by over 0.1 eV. This record's values include no such further random structures.", "To scale any error here, 0.1 eV is 3% of this crystal's gap in HSE06. The tests and other runs of ours that the methods' notes cite mostly used earlier builds of the programs."], "on r²SCAN": ["Aligned by the mean electrostatic potential, HSE06's valence-band top lies 0.63 eV below r²SCAN's, and its conduction-band bottom 0.56 eV above r²SCAN's, whose gap is 2.19 eV with the supercell's settings. Unless it is said below, a deep level stays put while those edges move, so its depth changes by that edge's shift.", "With r²SCAN, VASP also relaxed the states that are stable or nearly so in a larger supercell, of 192 atoms whose images lie 13.0 Å apart, and corrected them likewise. That changed their energies by +0.06 eV at +2, +0.07 eV at +1, 0.00 eV at 0, +0.02 eV at −1 and +0.12 eV at −2. The results include those changes, while the structures and the relaxation that follows a capture are the first cell's. Any other charge takes the change of the nearest one that was repeated. Counting from the valence-band top, the first cell alone gave (+2/0) at 0.25 eV; (0/−2) at 2.53 eV. Not all of that is settled.", "The level (0/−2) takes more than one electron at once (negative U), and there the charge −1 lies 0.15 eV higher.", "At a charge of 0, it has 6 O at 2.10 to 2.13 Å, where Ti had 6 O at 1.95 to 1.98 Å. At a charge of +2, it has 6 O at 2.10 to 2.26 Å, where Ti had 6 O at 1.95 to 1.98 Å, and one O atom has moved 0.8 Å towards the defect's site, and two O have formed a bond of 1.47 Å. At a charge of −2, it has 6 O at 2.22 to 2.31 Å, where Ti had 6 O at 1.95 to 1.98 Å.", "At a charge of −2 the defect can capture a hole from the valence-band top, which frees 2.44 eV. The atoms then move, by 1.4 amu^½ Å in mass-weighted distance, and give 0.69 eV to phonons, so the emission peaks at 1.75 eV. Of that relaxation, 0.23 eV is the correction for the cell's size, mostly for the ions' polarisation beyond it. The motion and its forces are only those within the cell. By the forces that set off that motion, the phonons' mean energy is 67 meV, and so the Huang–Rhys factor is 10. That makes the band 0.51 eV wide at half its height in the cold, and 0.55 eV at 300 K. The two states' parabolas cross 1.1 eV up, which is the classical barrier to capture without light. Any error in HSE06's gap passes into these energies. This capture is at the level (−1/−2), 2.44 eV above the valence-band top and 0.93 eV below the conduction-band bottom. That isn't among the levels above, since the state at a charge of −1 misses being stable by 0.15 eV where it comes nearest. In that state, with one unpaired electron, it has 6 O at 2.14 to 2.19 Å, where Ti had 6 O at 1.95 to 1.98 Å. Stiff modes rule the phonons' mean energy, so the Huang–Rhys factor is a lower bound. In our tests of an earlier version of this method in GaN, emission peaks were 0.15 to 0.9 eV too low, or 4 to 26% of its gap.", "At a charge of +2, but for the move of the valence-band top to HSE06's, holes are bound hardly more deeply than in the perfect crystal, if at all, and may lie on the host. So that charge isn't counted. Whether a charge more positive than 0 is stable isn't known, since that turns on an energy that this method can't give.", "These numbers aren't settled, and are only for information. With the Fermi level at the valence-band top, the formation energy came out at 1.32 eV at a charge of +2 and 3.77 eV at +1. Counted from the valence-band top, the runs put the level (+2/0) at 0.23 eV.", "O₂ is taken as no richer than at 1000 K and 1 bar, and all else is at 0 K.", "In such a compound of Ti, HSE06's gap may be too wide as well as too narrow, and the levels' depths err with it. The edges' error also passes into the formation energies of charged states, and of those with a shallow or localised carrier.", "The chemical potentials rest on energies at 0 K in r²SCAN, by our DFT code, of the elements, the host and any competing phases, each relaxed within its symmetry and searched for lower magnetic states in small cells. Those phases were picked from lists of known and predicted crystals by earlier calculations and learned potentials' estimates, so one may have been missed. Unmeasured cells that seem to be only the host with a little of the guest weren't counted.", "By these energies, which may misrank them, this crystal lies at least 14 meV per atom above another form of its formula. Competing phases that are at least four fifths that formula were raised by as much for that part of their atoms, or that difference would count many times over.", "Between the charges +2 and 0 this Pb's Bader charge changes by only 0.01 e, so the carriers that make that difference probably lie mostly on the host's atoms."], "on HSE06": ["Our DFT code then relaxed the perfect cell and five of the defect's structures in HSE06, on the same lattice. The perfect cell's atoms moved by up to 0.02 Å, which gained 0.06 eV, and the defect's structures were given the same moves beforehand. The valence-band top and the gap of 3.42 eV are HSE06's by our DFT code for the crystal's own cell, whose atoms were relaxed likewise, but on a k-mesh and with its symmetry kept. That widened the gap by 0.04 eV.", "The study in r²SCAN has these doubts. At a charge of +2, but for the move of the valence-band top to HSE06's, holes are bound hardly more deeply than in the perfect crystal, if at all, and may lie on the host. So that charge isn't counted. Whether a charge more positive than 0 is stable isn't known, since that turns on an energy that this method can't give. The hybrid started only from its structures, so a level beside a charge of +2 isn't settled here either.", "At a charge of +2, some of the holes are in a bond between the host's own O atoms. In HSE06 the lowest such bond that we found in the perfect crystal, calculated likewise, has its own level (+2/0) 0.47 eV above the valence-band top. The defect's state in HSE06 lies about as low as it would with such holes in such bonds far away, so they are taken as the host's, and that method counts no charge from +2 up. Whether a charge more positive than 0 is stable isn't known.", "At each structure's end our DFT code searched for a lower electronic state, with the net spin free. The atoms were held in that search, so it can miss a state that is lower only once they have moved. For the states that count it found none more than 0.03 eV lower.", "With r²SCAN, VASP also relaxed the states that are stable or nearly so in a larger supercell, of 192 atoms whose images lie 13.0 Å apart, and corrected them likewise. That changed their energies by +0.06 eV at +2, +0.07 eV at +1, 0.00 eV at 0, +0.02 eV at −1 and +0.12 eV at −2. HSE06 wasn't run in that cell, and its energies at those charges are given the same changes. Any other charge takes the change of the nearest one that was repeated.", "As the Fermi level rises through the gap, the defect's charge seems to go from +2 to 0, then −2. (+2/0) isn't settled, and came out 0.48 eV above the valence-band top and 2.93 eV below the conduction-band bottom. It takes more than one electron at once (negative U), and there the charge +1 lies 2.21 eV higher. (0/−2) lies 2.70 eV above the valence-band top and 0.71 eV below the conduction-band bottom. It takes more than one electron at once (negative U), and there the charge −1 lies 0.28 eV higher.", "Counting from the valence-band top, the study from r²SCAN's energies, in HSE06's gap of 3.38 eV on r²SCAN's structure, has (+2/0) at 0.22 eV; (0/−2) at 2.59 eV. Not all of that study's levels are settled.", "At a charge of 0, it has 6 O at 2.11 Å, where Ti had 6 O at 1.94 to 1.99 Å. At a charge of +2, it has 6 O at 2.08 to 2.24 Å, where Ti had 6 O at 1.94 to 1.99 Å, and one O atom has moved 0.8 Å towards the defect's site, and two O have formed a bond of 1.43 Å. At a charge of −2, it has 6 O at 2.25 to 2.32 Å, where Ti had 6 O at 1.94 to 1.99 Å.", "The defect's own relaxation in HSE06 gained 0.09 eV at +2, 0.11 eV at +1, 0.02 eV at 0, 0.04 eV at −1 and 0.06 eV at −2.", "The following capture's numbers are only for information, and aren't settled, since one of its two states isn't counted as stable. At a charge of −2 the defect can capture a hole from the valence-band top, which frees 2.43 eV. The atoms then move, by 1.3 amu^½ Å in mass-weighted distance, and give 0.78 eV to phonons, so the emission peaks at 1.65 eV. Of that relaxation, 0.24 eV is the correction for the cell's size, mostly for the ions' polarisation beyond it. The motion and its forces are only those within the cell. By the forces that set off that motion, the phonons' mean energy is 70 meV, and so the Huang–Rhys factor is 11. That makes the band 0.55 eV wide at half its height in the cold, and 0.59 eV at 300 K. The two states' parabolas cross 0.88 eV up, which is the classical barrier to capture without light. Any error in HSE06's gap passes into these energies. This capture is at the level (−1/−2), 2.43 eV above the valence-band top and 0.99 eV below the conduction-band bottom. That isn't among the levels above, since the state at a charge of −1 misses being stable by 0.28 eV where it comes nearest. In that state, with one unpaired electron, it has 6 O at 2.17 to 2.21 Å, where Ti had 6 O at 1.94 to 1.99 Å.", "In such a compound of Ti, HSE06's gap may be too wide as well as too narrow, and the levels' depths err with it."], "on DD-RSH-CAM": ["Our DFT code then relaxed the perfect cell and five of the defect's structures in DD-RSH-CAM, on the same lattice. The perfect cell's atoms moved by up to 0.02 Å, which gained 0.12 eV, and the defect's structures were given the same moves beforehand. The valence-band top and the gap of 4.12 eV are DD-RSH-CAM's by our DFT code for the crystal's own cell, whose atoms were relaxed likewise, but on a k-mesh and with its symmetry kept. That widened the gap by 0.07 eV. DD-RSH-CAM's share of exact exchange falls from 100% at short range to 14% at long range, which is the inverse of the crystal's electronic permittivity, and is half way between at 0.3 Å. Where a band edge is made of d levels whose shell isn't full, DD-RSH-CAM's gap can be far too wide: by 1 to 3 eV in the monoxides from MnO to NiO (Liu et al., 2020, J. Phys.: Condens. Matter 32, 015502). In our tests it is 0.7 eV too wide in TiO₂, whose shell is empty, and in LiCoO₂, whose cobalt has no moment, it is 6.5 eV where HSE06 gives 4.2.", "The study in r²SCAN has these doubts. At a charge of +2, but for the move of the valence-band top to HSE06's, holes are bound hardly more deeply than in the perfect crystal, if at all, and may lie on the host. So that charge isn't counted. Whether a charge more positive than 0 is stable isn't known, since that turns on an energy that this method can't give. The hybrid started only from its structures, so a level beside a charge of +2 isn't settled here either.", "At a charge of +2, some of the holes are in a bond between the host's own O atoms. In DD-RSH-CAM the lowest such bond that we found in the perfect crystal, calculated likewise, has its own level (+2/0) 0.80 eV above the valence-band top. The defect's state in DD-RSH-CAM lies about as low as it would with such holes in such bonds far away, so they are taken as the host's, and that method counts no charge from +2 up. Whether a charge more positive than 0 is stable isn't known.", "At each structure's end our DFT code searched for a lower electronic state, with the net spin free. The atoms were held in that search, so it can miss a state that is lower only once they have moved. For the states that count it found none more than 0.03 eV lower.", "With r²SCAN, VASP also relaxed the states that are stable or nearly so in a larger supercell, of 192 atoms whose images lie 13.0 Å apart, and corrected them likewise. That changed their energies by +0.06 eV at +2, +0.07 eV at +1, 0.00 eV at 0, +0.02 eV at −1 and +0.12 eV at −2. DD-RSH-CAM wasn't run in that cell, and its energies at those charges are given the same changes. Any other charge takes the change of the nearest one that was repeated.", "As the Fermi level rises through the gap, the defect's charge seems to go from +2 to 0, then −2. (+2/0) isn't settled, and came out 0.82 eV above the valence-band top and 3.30 eV below the conduction-band bottom. It takes more than one electron at once (negative U), and there the charge +1 lies 2.28 eV higher. (0/−2) lies 3.11 eV above the valence-band top and 1.00 eV below the conduction-band bottom. It takes more than one electron at once (negative U), and there the charge −1 lies 0.30 eV higher.", "Counting from the valence-band top, the study from r²SCAN's energies, in HSE06's gap of 3.4 eV, has (+2/0) at 0.22 eV; (0/−2) at 2.59 eV. That puts (+2/0) 3.15 eV and (0/−2) 0.79 eV below HSE06's conduction-band bottom. Not all of that study's levels are settled.", "At a charge of 0, it has 6 O at 2.11 Å, where Ti had 6 O at 1.94 to 2.00 Å. At a charge of +2, it has 6 O at 2.08 to 2.23 Å, where Ti had 6 O at 1.94 to 2.00 Å, and one O atom has moved 0.8 Å towards the defect's site, and two O have formed a bond of 1.43 Å. At a charge of −2, it has 6 O at 2.27 to 2.33 Å, where Ti had 6 O at 1.94 to 2.00 Å.", "The defect's own relaxation in DD-RSH-CAM gained 0.13 eV at +2, 0.16 eV at +1, 0.02 eV at 0, 0.06 eV at −1 and 0.09 eV at −2.", "The following capture's numbers are only for information, and aren't settled, since one of its two states isn't counted as stable. At a charge of −2 the defect can capture a hole from the valence-band top, which frees 2.81 eV. The atoms then move, by 1.4 amu^½ Å in mass-weighted distance, and give 0.88 eV to phonons, so the emission peaks at 1.93 eV. Of that relaxation, 0.24 eV is the correction for the cell's size, mostly for the ions' polarisation beyond it. The motion and its forces are only those within the cell. By the forces that set off that motion, the phonons' mean energy is 71 meV, and so the Huang–Rhys factor is 12. That makes the band 0.59 eV wide at half its height in the cold, and 0.63 eV at 300 K. The two states' parabolas cross 1.1 eV up, which is the classical barrier to capture without light. Any error in DD-RSH-CAM's gap passes into these energies. This capture is at the level (−1/−2), 2.81 eV above the valence-band top and 1.30 eV below the conduction-band bottom. That isn't among the levels above, since the state at a charge of −1 misses being stable by 0.30 eV where it comes nearest. In that state, with one unpaired electron, it has 6 O at 2.19 to 2.22 Å, where Ti had 6 O at 1.94 to 2.00 Å."]}, "run_times": ["HSE06 single point, with a search for lower states, in our DFT code (78 atoms): 280 s on 8 vCPUs (AMD EPYC).", "HSE06 relaxation, with a search for lower states, in our DFT code (78 atoms): 139 s on 8 vCPUs (AMD EPYC).", "HSE06 band edges of the host in our DFT code (6 atoms): 11 s on 16 vCPUs (AMD EPYC).", "HSE06 relaxation of the host's own cell in our DFT code (6 atoms): 34 s on 8 vCPUs (Intel Xeon).", "HSE06 band edges of the host in our DFT code (6 atoms): 11 s on 8 vCPUs (AMD EPYC).", "HSE06 relaxation, with a search for lower states, in our DFT code, 5 runs (78 atoms): 17 to 23 s each on one H200.", "DD-RSH-CAM single point, with a search for lower states, in our DFT code (78 atoms): 417 s on 8 vCPUs (AMD EPYC).", "DD-RSH-CAM relaxation, with a search for lower states, in our DFT code (78 atoms): 310 s on 8 vCPUs (AMD EPYC).", "DD-RSH-CAM band edges of the host in our DFT code (6 atoms): 13 s on 16 vCPUs (AMD EPYC).", "DD-RSH-CAM relaxation of the host's own cell in our DFT code (6 atoms): 21 s on 8 vCPUs (AMD EPYC).", "DD-RSH-CAM band edges of the host in our DFT code (6 atoms): 43 s on 8 vCPUs (Intel Xeon).", "DD-RSH-CAM relaxation, with a search for lower states, in our DFT code, 5 runs (78 atoms): 25 to 36 s each on one H200.", "HSE06 single point, with a search for lower states, in our DFT code (78 atoms): 13 s on one H200.", "DD-RSH-CAM single point, with a search for lower states, in our DFT code (78 atoms): 22 s on one H200.", "HSE06 single point of a reference in our DFT code, 2 runs (1 to 2 atoms): 18 to 37 s each on 8 vCPUs (AMD EPYC).", "r²SCAN single point, with a search for lower states, in our DFT code, 4 runs (78 atoms): 45 to 87 s each on 8 vCPUs (AMD EPYC, Intel Xeon).", "r²SCAN single point of a reference in our DFT code, 2 runs (1 to 2 atoms): 4 to 6 s each on 8 vCPUs (AMD EPYC).", "G₀W₀ of the host in our DFT code (6 atoms): 21 s on 16 vCPUs (Intel Xeon).", "G₀W₀ of a doped supercell in our DFT code, 2 runs (78 atoms): 46 to 49 s each on 16 vCPUs (AMD EPYC)."]}